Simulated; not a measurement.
{"material": "amorphous SiO₂/largely crystalline HfO₂ with an oxide layer of 50% Mo and 50% Ti", "family": "dipole layers between amorphous silica and largely crystalline hafnia", "design": {"dopant": "Mo", "codopant": "Ti", "share": 50}, "added_cations_1e14_per_cm2": {"Mo": 3.63, "Ti": 3.63}, "method": "Learned potentials made this structure. NEP89 quenched the two films, and PET-MAD relaxed them, and then, with every mass set to 25 u, melted the middle of the stack at 5000 K, held it at 3200 K for 4.5 ps, cooled it to 1400 K in 9 ps and then to 100 K, and relaxed it. r²SCAN at 500 eV (PAW, Γ point, dipole correction) then relaxed it for up to 12 steps, towards 0.12 eV/Å. Atoms tagged 0 stayed where the potentials put them, and those tagged 2 moved as one body. The undoped stacks' and crystalline oxides' values were calculated beforehand in the DFT code, with the same PAW files. A threshold shift is the vacuum step of a blank, which is the same stack with a layer of HfO₂, less this stack's.", "check_against_measurements": "This method missed its check: for six elements, differences between mean shifts were 0.32 V off, where 0.25 was allowed and predicting no change gives 0.44. That supports a large change's direction, and not its size. The other quantities are unchecked. No measured shift was compared for Mo. Measured with Ti alone, in other stacks: about +0.25 V for 1 nm of its oxide (Maeng et al., Applied Physics Letters 96, 082905, 2010).", "limits": "There is no silicon channel, gate metal or fixed charge, and the layer was put at the interface by hand. The potentials have no explicit long-range electrostatics. PET-MAD's energies favour large dipoles more than r²SCAN's do, so it probably exaggerates differences between layers. The slab's free faces can set its gap. The melt's height is fixed by an assumed volume for each oxide, which the added thickness mostly repeats.", "note": "This is one small glass. Its step scatters from glass to glass by 0.6 to 1.2 V, depending on the layer, so only the mean of many is a prediction. A state's shares are as the DFT code divides it among the atoms, and another division would give other shares.", "zero_of_the_shifts": "The blank only adds HfO₂ to HfO₂, which should shift nothing, yet its vacuum step lies 0.26 ± 0.05 V from that of the stack with no layer, for an unknown cause. So the zero of these shifts is unsure by about that much, and those from the blank were mostly more negative than the measured ones.", "threshold_shift_of_all_cells_V": {"mean": -0.268, "standard_error": 0.067, "cells": 127, "mean_from_the_stack_with_no_layer": -0.002}, "r2SCAN": {"vacuum_step_hafnia_less_silica_eV": -1.972, "slab_gap_eV": 2.181, "highest_filled_state_shares": {"O": 0.95, "Si": 0.0, "Hf": 0.02, "Ti": 0.02, "Mo": 0.01}, "lowest_empty_state_shares": {"O": 0.37, "Si": 0.01, "Hf": 0.01, "Ti": 0.01, "Mo": 0.6}, "threshold_shift_V": 0.076, "largest_force_left_eV_per_angstrom": 0.09, "dopants": {"Mo": {"effective_coordination_number": 4.49, "oxygen_bond_angstrom": 1.832, "share_of_its_oxygens_on_Si": 0.24, "share_of_its_oxygens_on_Hf": 0.35}, "Ti": {"effective_coordination_number": 4.3, "oxygen_bond_angstrom": 1.878, "share_of_its_oxygens_on_Si": 0.28, "share_of_its_oxygens_on_Hf": 0.44}}, "Si_O_Si_bridges": 43, "oxygens_on_one_Si": 10, "O_O_bonds": 0}, "structure_from_the_learned_potentials": {"cell_angstrom": [10.5, 10.5, 30.0], "elements": "O O O O Si Si O Si Si Si Si O O Si O O O O Si O O O Si O O O Si Si O Si Si Si Si O O O O Si O O O Si O Si O O O O Si O O O O O O Si Si O Si O O O O O Si O O O O Si O O Hf O O O O O O O O O O O O O O Hf O Hf O Hf O O Hf O O O O O Hf Hf O Hf O O O O O Hf O Hf Hf Hf O Hf O Hf O Hf O O O O O O Hf Hf Hf O Hf O O O Hf Hf Hf O O O O Hf Hf O O Ti O O O Mo O O O O O O Ti O O O O Ti Mo O Mo O O O O Mo Ti O", "tags": "1110011010111111010010010010010001010111011110111000001101001110101001011121111211222112221122121211212122222221122212121212111222121121211211121111111111111111111111111111", "positions_angstrom": [[9.968, 1.359, 10.408], [2.253, 7.712, 12.715], [0.63, 3.568, 10.885], [1.158, 9.436, 7.355], [10.282, 9.322, 8.161], [9.672, 5.898, 13.621], [3.534, 1.82, 11.643], [3.871, 9.848, 6.669], [9.711, 2.742, 11.195], [7.702, 5.45, 6.62], [3.057, 9.857, 9.748], [2.35, 8.503, 10.235], [1.337, 6.12, 10.849], [1.621, 7.752, 14.198], [8.278, 3.49, 16.359], [8.849, 2.284, 12.495], [6.388, 6.367, 6.421], [3.751, 0.868, 16.302], [8.786, 3.986, 9.013], [4.925, 8.612, 6.499], [10.201, 4.827, 8.977], [4.45, 1.598, 8.99], [5.206, 7.167, 7.182], [7.515, 0.181, 13.111], [5.641, 7.363, 8.747], [8.546, 9.056, 5.581], [7.047, 6.647, 12.506], [4.771, 2.083, 7.477], [7.656, 3.997, 5.886], [1.024, 4.851, 9.877], [1.164, 9.407, 5.743], [3.706, 4.853, 8.077], [9.131, 0.048, 5.984], [4.868, 4.935, 9.247], [3.899, 6.18, 7.142], [8.464, 3.557, 10.491], [9.299, 10.493, 7.613], [7.285, 1.721, 12.66], [5.905, 9.906, 14.918], [8.686, 6.459, 12.478], [9.624, 7.906, 7.7], [0.582, 0.221, 10.5], [3.995, 6.709, 10.921], [7.109, 9.352, 13.974], [4.369, 10.187, 10.663], [0.422, 7.996, 5.335], [1.227, 9.276, 14.645], [6.527, 6.296, 11.009], [5.279, 6.344, 9.992], [3.931, 3.467, 7.245], [6.352, 2.299, 7.345], [4.395, 0.877, 6.434], [0.125, 0.099, 5.277], [2.744, 9.601, 5.484], [2.65, 7.203, 15.3], [2.419, 1.108, 12.614], [9.46, 7.758, 6.065], [1.241, 0.133, 12.0], [7.792, 2.586, 6.691], [8.871, 6.288, 5.844], [0.164, 4.674, 13.145], [6.191, 1.667, 11.358], [0.18, 6.998, 14.231], [8.246, 1.367, 5.702], [4.747, 1.289, 10.642], [8.867, 2.793, 7.902], [1.931, 0.546, 9.678], [2.251, 5.004, 8.776], [7.91, 5.144, 8.226], [2.49, 7.218, 11.2], [3.472, 9.816, 8.257], [10.388, 9.438, 9.775], [1.675, 2.447, 19.323], [5.072, 3.809, 18.507], [1.347, 9.512, 24.72], [4.398, 8.873, 16.906], [1.896, 9.479, 17.184], [6.462, 5.56, 13.573], [5.835, 1.876, 16.935], [6.589, 6.014, 24.723], [3.021, 9.582, 21.053], [0.018, 5.741, 20.074], [1.661, 7.762, 22.903], [9.404, 9.517, 24.67], [9.401, 6.021, 24.677], [7.09, 9.426, 17.264], [0.075, 2.771, 20.548], [5.442, 0.764, 24.291], [4.191, 4.271, 22.71], [8.033, 6.018, 23.201], [5.631, 9.455, 20.903], [4.614, 7.644, 20.609], [4.191, 0.764, 22.705], [6.917, 4.266, 22.907], [8.282, 7.843, 16.737], [6.916, 0.766, 22.907], [2.369, 4.398, 19.508], [4.147, 6.024, 24.668], [8.236, 6.05, 21.103], [1.665, 6.518, 17.814], [5.445, 4.266, 24.295], [4.403, 0.652, 20.588], [6.915, 7.766, 22.909], [4.128, 4.171, 20.525], [1.664, 0.764, 22.903], [9.444, 0.766, 22.717], [9.403, 2.516, 24.672], [6.59, 9.516, 24.723], [1.662, 4.268, 22.897], [2.779, 9.514, 23.187], [4.148, 9.517, 24.66], [9.427, 0.994, 20.596], [1.961, 9.562, 19.256], [0.199, 0.764, 24.298], [9.443, 4.268, 22.718], [5.441, 7.765, 24.295], [4.365, 6.09, 17.436], [0.199, 4.265, 24.298], [5.412, 5.701, 20.375], [0.197, 7.763, 24.301], [0.844, 8.098, 20.121], [1.346, 6.011, 24.721], [8.508, 9.508, 20.986], [1.346, 2.518, 24.714], [0.017, 3.488, 18.047], [2.917, 2.419, 21.037], [6.603, 2.363, 18.9], [2.782, 6.016, 23.19], [8.031, 9.516, 23.199], [4.149, 2.516, 24.659], [9.112, 4.282, 20.5], [6.59, 2.515, 24.719], [8.786, 5.212, 14.787], [3.041, 6.143, 21.088], [8.034, 2.515, 23.197], [9.481, 7.585, 20.533], [2.78, 2.517, 23.185], [5.615, 0.407, 18.881], [8.133, 2.542, 21.098], [9.444, 7.763, 22.717], [8.756, 8.175, 18.755], [6.088, 5.691, 18.355], [7.065, 9.481, 19.349], [4.191, 7.764, 22.707], [2.83, 2.974, 17.537], [5.458, 10.234, 16.641], [8.113, 0.901, 19.096], [6.741, 2.757, 13.804], [8.258, 8.681, 14.922], [2.125, 0.059, 15.671], [0.845, 4.335, 15.613], [3.298, 3.14, 15.018], [2.814, 5.015, 13.286], [5.46, 2.446, 20.575], [9.564, 6.027, 17.181], [6.132, 7.65, 19.171], [3.228, 7.356, 17.067], [7.017, 6.438, 16.746], [3.256, 7.87, 19.122], [7.671, 4.204, 19.006], [5.497, 4.207, 15.908], [6.957, 4.293, 14.786], [9.793, 4.368, 16.684], [3.014, 0.436, 13.937], [4.253, 2.879, 16.522], [1.007, 1.289, 15.874], [1.497, 2.376, 13.146], [6.668, 8.172, 12.919], [0.523, 0.501, 19.488], [1.699, 3.977, 13.974], [1.752, 6.265, 19.548], [3.007, 0.826, 19.094]]}, "structure_after_r2SCAN": {"cell_angstrom": [10.5, 10.5, 30.0], "elements": "O O O O Si Si O Si Si Si Si O O Si O O O O Si O O O Si O O O Si Si O Si Si Si Si O O O O Si O O O Si O Si O O O O Si O O O O O O Si Si O Si O O O O O Si O O O O Si O O Hf O O O O O O O O O O O O O O Hf O Hf O Hf O O Hf O O O O O Hf Hf O Hf O O O O O Hf O Hf Hf Hf O Hf O Hf O Hf O O O O O O Hf Hf Hf O Hf O O O Hf Hf Hf O O O O Hf Hf O O Ti O O O Mo O O O O O O Ti O O O O Ti Mo O Mo O O O O Mo Ti O", "tags": "1110011010111111010010010010010001010111011110111000001101001110101001011121111211222112221122121211212122222221122212121212111222121121211211121111111111111111111111111111", "positions_angstrom": [[9.93, 1.354, 10.43], [2.185, 7.746, 12.677], [0.609, 3.546, 10.865], [1.158, 9.436, 7.355], [10.282, 9.322, 8.161], [9.559, 5.865, 13.568], [3.518, 1.828, 11.643], [3.871, 9.848, 6.669], [9.679, 2.743, 11.206], [7.702, 5.45, 6.62], [3.024, 9.858, 9.736], [2.307, 8.503, 10.199], [1.312, 6.106, 10.842], [1.462, 7.779, 14.112], [8.018, 3.544, 16.316], [8.793, 2.286, 12.5], [6.388, 6.367, 6.421], [3.501, 0.925, 16.341], [8.786, 3.986, 9.013], [4.925, 8.612, 6.499], [10.199, 4.822, 8.967], [4.45, 1.598, 8.99], [5.206, 7.167, 7.182], [7.437, 0.186, 13.118], [5.641, 7.363, 8.747], [8.546, 9.056, 5.581], [6.937, 6.64, 12.511], [4.771, 2.083, 7.477], [7.656, 3.997, 5.886], [1.019, 4.836, 9.866], [1.164, 9.407, 5.743], [3.706, 4.853, 8.077], [9.131, 0.048, 5.984], [4.855, 4.933, 9.25], [3.899, 6.18, 7.142], [8.452, 3.571, 10.492], [9.299, 10.493, 7.613], [7.23, 1.723, 12.648], [5.704, 9.935, 14.83], [8.563, 6.436, 12.452], [9.624, 7.906, 7.7], [0.559, 0.23, 10.49], [3.951, 6.719, 10.903], [6.96, 9.367, 13.948], [4.326, 10.189, 10.666], [0.422, 7.996, 5.335], [1.076, 9.31, 14.546], [6.461, 6.271, 11.013], [5.239, 6.351, 9.981], [3.931, 3.467, 7.245], [6.352, 2.299, 7.345], [4.395, 0.877, 6.434], [0.125, 0.099, 5.277], [2.744, 9.601, 5.484], [2.414, 7.22, 15.276], [2.379, 1.147, 12.603], [9.46, 7.758, 6.065], [1.224, 0.159, 11.986], [7.792, 2.586, 6.691], [8.871, 6.288, 5.844], [0.038, 4.642, 13.1], [6.164, 1.664, 11.338], [0.036, 7.018, 14.117], [8.246, 1.367, 5.702], [4.719, 1.285, 10.631], [8.867, 2.793, 7.902], [1.905, 0.554, 9.661], [2.251, 5.004, 8.776], [7.91, 5.144, 8.226], [2.445, 7.225, 11.173], [3.472, 9.816, 8.257], [10.372, 9.442, 9.776], [1.238, 2.479, 19.247], [4.695, 3.798, 18.445], [0.844, 9.558, 24.682], [4.089, 8.92, 16.778], [1.588, 9.519, 17.127], [6.332, 5.584, 13.595], [5.595, 1.882, 16.968], [6.086, 6.06, 24.685], [2.529, 9.636, 21.024], [-0.438, 5.769, 20.02], [1.158, 7.808, 22.865], [8.902, 9.563, 24.632], [8.898, 6.067, 24.64], [6.736, 9.462, 17.268], [-0.4, 2.817, 20.456], [4.939, 0.81, 24.253], [3.689, 4.317, 22.672], [7.531, 6.063, 23.163], [5.159, 9.47, 20.895], [4.174, 7.667, 20.577], [3.688, 0.81, 22.667], [6.414, 4.312, 22.869], [7.981, 7.88, 16.768], [6.413, 0.811, 22.869], [1.936, 4.436, 19.452], [3.644, 6.07, 24.63], [7.776, 6.101, 21.067], [1.29, 6.619, 17.768], [4.942, 4.312, 24.257], [3.937, 0.685, 20.569], [6.412, 7.812, 22.871], [3.665, 4.207, 20.5], [1.162, 0.81, 22.865], [8.941, 0.812, 22.679], [8.9, 2.561, 24.634], [6.087, 9.562, 24.685], [1.159, 4.314, 22.859], [2.276, 9.559, 23.149], [3.645, 9.563, 24.622], [8.997, 1.03, 20.554], [1.525, 9.594, 19.207], [-0.304, 0.81, 24.26], [8.94, 4.314, 22.68], [4.938, 7.811, 24.257], [3.982, 6.102, 17.42], [-0.303, 4.31, 24.26], [4.952, 5.715, 20.318], [-0.306, 7.809, 24.263], [0.428, 8.11, 20.082], [0.843, 6.056, 24.683], [8.046, 9.545, 20.97], [0.843, 2.564, 24.676], [-0.271, 3.491, 17.94], [2.428, 2.465, 20.998], [6.234, 2.383, 18.996], [2.279, 6.061, 23.152], [7.529, 9.562, 23.161], [3.646, 2.562, 24.621], [8.659, 4.338, 20.482], [6.087, 2.561, 24.681], [8.667, 5.202, 14.75], [2.571, 6.196, 21.04], [7.531, 2.561, 23.159], [9.066, 7.616, 20.531], [2.278, 2.563, 23.147], [5.213, 0.47, 18.934], [7.639, 2.573, 21.023], [8.941, 7.808, 22.679], [8.361, 8.218, 18.772], [5.71, 5.721, 18.305], [6.621, 9.503, 19.35], [3.688, 7.81, 22.669], [2.514, 2.962, 17.528], [5.191, 10.27, 16.529], [7.718, 0.912, 19.058], [6.648, 2.75, 13.789], [8.055, 8.719, 14.965], [1.916, 0.086, 15.612], [0.637, 4.373, 15.592], [3.095, 3.205, 15.065], [2.659, 5.115, 13.366], [4.971, 2.508, 20.588], [9.254, 6.072, 17.156], [5.722, 7.67, 19.157], [2.907, 7.426, 17.038], [6.69, 6.51, 16.758], [2.888, 7.967, 19.066], [7.264, 4.249, 18.975], [5.314, 4.209, 15.926], [6.762, 4.273, 14.797], [9.532, 4.436, 16.601], [2.916, 0.477, 13.954], [4.012, 2.904, 16.606], [0.785, 1.314, 15.735], [1.467, 2.433, 13.104], [6.561, 8.175, 12.9], [0.082, 0.523, 19.447], [1.588, 4.002, 14.004], [1.305, 6.301, 19.491], [2.573, 0.848, 19.062]]}, "run_times": ["melt and quench of 2 cells with the learned potential PET-MAD, 64 runs (172 atoms): 2,129 to 6,232 s each on 4 vCPUs (AMD EPYC, Intel Xeon).", "r²SCAN relaxation, 128 runs (172 atoms): 163 to 1,168 s each on 16 vCPUs (AMD EPYC, Intel Xeon).", "HSE06 single point, 4 runs (172 atoms): 788 to 1,011 s each on 16 vCPUs (AMD EPYC)."]}